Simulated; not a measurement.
{"formula": "RuAs", "space_group": "Pnma", "property": "plasma frequency and Fermi velocity", "method": {"name": "r²SCAN", "program": "The DFT code and BoltzTraP2 26.3.1", "known_error": "In our tests on 28 metals, its plasma frequencies missed the measured ones by 13% in the median and were mostly too high, most of all in the magnets Fe and FeSn, at 1.7 and 2.6 times the measured."}, "notes": ["BoltzTraP2 interpolated the bands from 726 irreducible k-points. The sums over the Fermi surface are at 300 K, without spin–orbit coupling. The plasma frequency is Drude's, unscreened. All electrons are taken to have one mean free path λ, which isn't calculated. Correlations that make electrons heavier are left out.", "These are the figures of the magnetic order that is given, and can change much with that order.", "The remaining notes are on the crystal's structure and ground state.", "r²SCAN can give a metal moments that are too large, or that the real one lacks, and can choose the wrong order."], "caution": "The crystal's structure or ground state is in some doubt; see the notes after the results.", "structure": {"cell": {"a": 5.735, "b": 3.345, "c": 6.346}, "sites": [["Ru", "4c", 0.0028, 0.25, 0.2044], ["As", "4c", 0.3037, 0.25, 0.9304]], "relaxed_in": "r²SCAN", "starting_structure": "a calculated one from the Materials Project"}, "values": {"plasma_frequency_eV": 1.9, "rms_fermi_velocity_1e5_m_per_s": 3.49, "resistivity_times_mean_free_path_1e-16_ohm_m2": 53.6, "lowest_plasma_frequency_eV": 1.55, "highest_plasma_frequency_eV": 2.26, "resistivity_times_mean_free_path_along_best_axis_1e-16_ohm_m2": 44.3, "resistivity_times_mean_free_path_along_worst_axis_1e-16_ohm_m2": 61.7}, "ground_state": {"method": "r²SCAN", "program": "dft", "energy_above_hull_meV_per_atom": 32, "magnetic_order": "antiferromagnetic"}, "notes_on_the_results": {"notes": ["The plasma frequency is 2.26 eV along c, 1.82 along a and 1.55 along b, with a root mean square of 1.90.", "The resistivity times λ is 44.3 × 10⁻¹⁶ Ω m² along c, 58.2 along a and 61.7 along b, with a harmonic mean of 53.6.", "The remaining notes are on the crystal's structure and ground state.", "The ground state leaves out spin–orbit coupling, which is strong on Ru, and can change or remove the moments, and with them the order and any gap."]}, "run_times": {"this_property": ["r²SCAN single point with band energies, 5 runs (8 atoms, 756 k-points, spin-polarised): from 28 s (bands at 117 k-points) to 42 s (bands at 726 k-points) on 16 vCPUs (AMD EPYC), summing to 2.9 min.", "BoltzTraP2, band interpolation and Boltzmann transport, 3 runs (8 atoms, 12 bands): from 6 s (117 irreducible k-points) to 9 s (726 irreducible k-points) on 4 vCPUs (AMD EPYC), summing to 22 s.", "Together these used 48 vCPU-minutes."]}}